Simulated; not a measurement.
{"formula": "LiCdSBr", "space_group": "P3m1", "property": "relaxed structure and formation energy", "method": {"name": "r²SCAN+rVV10", "program": "dft"}, "notes": ["A learned potential took the relaxation's first steps, and DFT finished it. No distortion of lower symmetry was looked for, except any that an order of spins or orbitals brings, so the crystal may be unstable against one.", "The hull is built from a list of measured and predicted phases of these elements, in the same method. Most of those were relaxed by a learned potential and then loosely by DFT, which in a few left the potential's cell as it was.", "Our list of phases has no other structure of this formula, so none was compared.", "The gap in r²SCAN+rVV10 is typically 20 to 30% too narrow, by our tests."], "values": {"formation_energy_eV_per_atom": -1.206, "energy_above_hull_meV_per_atom": 54, "cohesive_energy_eV_per_atom": 3.08, "band_gap_eV": 2.34, "gap_is_direct": true, "least_direct_gap_eV": 2.34, "density_g_per_cm3": 3.84, "volume_Å3_per_atom": 25.04, "magnetic_order": "none", "dimensions_of_bonding": 3, "is_polar": true, "nearest_neighbours_Å": {"Li–S": 2.39, "Cd–S": 2.49, "Li–Br": 2.55}, "neighbours": {"Li": "1 S at 2.39 Å and 3 Br at 2.55 Å [LiSBr₃ tetrahedron]", "Cd": "3 S at 2.49 Å and 1 Br at 2.78 Å [CdS₃Br tetrahedron, angles 105 to 113°]", "S": "1 Li at 2.39 Å and 3 Cd at 2.49 Å", "Br": "3 Li at 2.55 Å and 1 Cd at 2.78 Å"}, "shortest_distances_of_other_pairs_Å": {"Li–Cd": 3.88}, "lowest_mixture_of_other_formulas": [{"formula": "LiBr", "space_group": "Fm-3m", "share_of_atoms": 0.5, "formation_energy_eV_per_atom": -1.736, "structure_is_from": "the Materials Project"}, {"formula": "CdS", "space_group": "P6_3mc", "share_of_atoms": 0.5, "formation_energy_eV_per_atom": -0.786, "structure_is_from": "the Materials Project"}], "energy_above_that_mixture_meV_per_atom": 54}, "structure": {"cell": {"a": 4.164, "c": 6.669}, "sites": [["Li", "1a", 0, 0, 0], ["Cd", "1b", "1/3", "2/3", 0.4567], ["S", "1a", 0, 0, 0.3583], ["Br", "1b", "1/3", "2/3", 0.8738]], "relaxed_in": "r²SCAN+rVV10", "before_relaxation": {"source": "a calculated one from the Alexandria database", "space_group": "P3m1", "cell": {"a": 4.212, "c": 6.814}, "sites": [["Li", "1a", 0, 0, 0], ["Cd", "1b", "1/3", "2/3", 0.456], ["S", "1a", 0, 0, 0.3568], ["Br", "1b", "1/3", "2/3", 0.8722]]}}, "notes_on_the_results": {"notes": ["Through its 1 S and 3 Br, Li shares corners with 6 Li (Li–Br–Li 110°) and 6 Cd. Through its 3 S and 1 Br, Cd shares corners with 6 Li and 6 Cd (Cd–S–Cd 113°).", "The formation energy is relative to bcc Li, hcp Cd, orthorhombic S₈ and solid Br₂.", "No moments survive from a start with parallel spins.", "The band gap is direct, at Γ."], "on_the_method": {"known_error": "On compounds with a large volume per atom in our tests, it missed measured formation enthalpies by 0.06 eV per atom and volumes by 1.7% on average. Its competing phases and elements may have used any of our builds. Put on one zero, their energies agreed within 0.13 meV per atom in nine of ten, but about one magnetic run in fifty ended in another state."}}, "run_times": {"relaxation_and_ground_state": ["The learned potential PET-MAD, first guess at the structure, which DFT may not use (4 atoms): 8 s on 4 vCPUs (Intel Xeon).", "r²SCAN+rVV10 single point, 2 runs (4 atoms): 9 s (450 k-points) and 10 s (144 k-points, spin-polarised) on 4 vCPUs.", "r²SCAN+rVV10 relaxation (4 atoms, 144 k-points, 5 steps): 6 s on 4 vCPUs (AMD EPYC).", "r²SCAN+rVV10 single point with band energies, 2 runs (4 atoms, 144 k-points): 4 s (bands at 4 k-points) and 8 s (bands at 82 k-points) on 4 vCPUs.", "Together these used 3.0 vCPU-minutes."]}}